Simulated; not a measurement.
{"series": "Hf0.5Zr0.5O2 with 2n Al on cation sites and n anion vacancies, in a cell of 32 formula units, as a (001) film at 0% strain", "what_changes": "the number n", "about": "These values are gathered from the members' own records, and the series may have further members that aren't given here. A pair of members is compared in the methods that have both. The methods disagree on it if two put it in opposite orders, each by more than any stated margin, and it's otherwise too close to tell if one is within that margin. Signs are counted likewise. A percentage is null where the mean size is within the margin. Agreement between methods doesn't show that they're right.", "quantities": [{"quantity": "the monoclinic (P2₁/c) phase's energy over that of the polar phase in the film's named orientation, in meV per formula unit", "methods_and_checks": ["DFT, from structures that the learned potential PET-MAD proposed. Each semilocal functional has its own relaxations, and any other method is a single point on those of r²SCAN+rVV10. A film is a bulk cell, strained from its own composition's stress-free polar phase. This phase takes its lowest orientation on that plane in r²SCAN+rVV10, while the polar one that it's set against isn't turned. The other methods mostly keep that orientation, which needn't be their lowest. The nearest checks against measurements follow, for r²SCAN+rVV10. The tetragonal phase's energy over the monoclinic's at 0 K, against the heats of that change in hot HfO2 and ZrO2: 28% too high on 2 values (mark 30%); the change is 98% off. This missed our marks. Whether the dopants with which one lab found a high remanent polarisation (Y, La, Sr, Ba, Nd, Sm and Er) favour polar over monoclinic HfO2, at 6.25%, more than those with a low one (Al, Ga, In, Mg, Co and Ni): 42 of 42 pairs go the right way. This met our marks. The order within either group wasn't tested. Which way HfO2's phases move with more Y, Sr, Ba, Mg or Ce, against experiment: 5 of 6 go the right way. This met our marks. The wrong one is Mg's."], "members": [{"member": "n = 0 (Hf16Zr16O64)", "r²SCAN+rVV10": -34.3, "r²SCAN": -48.2, "LDA": -39.8, "HSE06": -55.8}, {"member": "n = 1 (Hf15Zr15Al2O63)", "r²SCAN+rVV10": -23.6, "r²SCAN": -36.6, "PBEsol": -41.0, "LDA": -29.9, "HSE06": -46.5}, {"member": "n = 2 (Hf14Zr14Al4O62)", "note": "The polar phase isn't kept in r²SCAN and LDA. Its own record lists a doubt. Of two searches for the stress-free polar phase, before any neutral vacancy was added, the less distorted cell was kept, which lay 25% of the way to another phase or variant. The other, at 27%, was 28 meV per formula unit lower in r²SCAN+rVV10.", "PBEsol": -66.0, "HSE06": -71.8}]}, {"quantity": "the tetragonal (P4₂/nmc) phase's energy over that of the polar phase in the film's named orientation, in meV per formula unit", "methods_and_checks": ["DFT, from structures that the learned potential PET-MAD proposed. Each semilocal functional has its own relaxations, and any other method is a single point on those of r²SCAN+rVV10. A film is a bulk cell, strained from its own composition's stress-free polar phase. This phase takes its lowest orientation on that plane in r²SCAN+rVV10, while the polar one that it's set against isn't turned. The other methods mostly keep that orientation, which needn't be their lowest. The nearest checks against measurements follow, for r²SCAN+rVV10. The tetragonal phase's energy over the monoclinic's at 0 K, against the heats of that change in hot HfO2 and ZrO2: 28% too high on 2 values (mark 30%); the change is 98% off. This missed our marks. Whether the dopants with which one lab found a high remanent polarisation (Y, La, Sr, Ba, Nd, Sm and Er) favour polar over monoclinic HfO2, at 6.25%, more than those with a low one (Al, Ga, In, Mg, Co and Ni): 42 of 42 pairs go the right way. This met our marks. The order within either group wasn't tested. Which way HfO2's phases move with more Y, Sr, Ba, Mg or Ce, against experiment: 5 of 6 go the right way. This met our marks. The wrong one is Mg's."], "members": [{"member": "n = 0 (Hf16Zr16O64)", "r²SCAN+rVV10": 58.8, "r²SCAN": 60.0, "PBEsol": 56.3, "LDA": 49.5, "HSE06": 58.5}, {"member": "n = 1 (Hf15Zr15Al2O63)", "note": "Its own record lists a doubt. The cell that is listed as tetragonal is so only on average. It has distorted with the cell's own period, and only 50% of the Hf and Zr that could have eight bonds keep them. An undistorted tetragonal phase would lie higher.", "r²SCAN+rVV10": 13.8, "r²SCAN": 11.8, "PBEsol": 13.0, "LDA": 9.5, "HSE06": 13.2}, {"member": "n = 2 (Hf14Zr14Al4O62)", "note": "The polar phase isn't kept in r²SCAN and LDA. Its own record lists a doubt. Of two searches for the stress-free polar phase, before any neutral vacancy was added, the less distorted cell was kept, which lay 25% of the way to another phase or variant. The other, at 27%, was 28 meV per formula unit lower in r²SCAN+rVV10. The cell that is listed as tetragonal is so only on average. It has distorted with the cell's own period, and only 38% of the Hf and Zr that could have eight bonds keep them. An undistorted tetragonal phase would lie higher.", "PBEsol": -45.8, "HSE06": -51.4}]}, {"quantity": "the best-oriented polar phase's energy over that of the polar phase in the film's named orientation, in meV per formula unit", "methods_and_checks": ["DFT, from structures that the learned potential PET-MAD proposed. Each semilocal functional has its own relaxations, and any other method is a single point on those of r²SCAN+rVV10. A film is a bulk cell, strained from its own composition's stress-free polar phase. This phase takes its lowest orientation on that plane in r²SCAN+rVV10, while the polar one that it's set against isn't turned. The other methods mostly keep that orientation, which needn't be their lowest. The nearest checks against measurements follow, for r²SCAN+rVV10. The tetragonal phase's energy over the monoclinic's at 0 K, against the heats of that change in hot HfO2 and ZrO2: 28% too high on 2 values (mark 30%); the change is 98% off. This missed our marks. Whether the dopants with which one lab found a high remanent polarisation (Y, La, Sr, Ba, Nd, Sm and Er) favour polar over monoclinic HfO2, at 6.25%, more than those with a low one (Al, Ga, In, Mg, Co and Ni): 42 of 42 pairs go the right way. This met our marks. The order within either group wasn't tested. Which way HfO2's phases move with more Y, Sr, Ba, Mg or Ce, against experiment: 5 of 6 go the right way. This met our marks. The wrong one is Mg's."], "members": [{"member": "n = 0 (Hf16Zr16O64)", "r²SCAN+rVV10": 0.0, "r²SCAN": 0.0, "PBEsol": 0.0, "LDA": 0.0, "HSE06": 0.0}, {"member": "n = 1 (Hf15Zr15Al2O63)", "r²SCAN+rVV10": 0.0, "r²SCAN": 0.0, "PBEsol": 0.0, "LDA": 0.0, "HSE06": 0.0}, {"member": "n = 2 (Hf14Zr14Al4O62)", "note": "The polar phase isn't kept in r²SCAN and LDA. Its own record lists a doubt. Of two searches for the stress-free polar phase, before any neutral vacancy was added, the less distorted cell was kept, which lay 25% of the way to another phase or variant. The other, at 27%, was 28 meV per formula unit lower in r²SCAN+rVV10. The cell that is listed as the best-oriented polar phase is strongly distorted, and lies 25% of the way to the tetragonal phase.", "r²SCAN+rVV10": 0.0, "PBEsol": 0.0, "HSE06": 0.0}], "agreement": {"margin": 2.0, "all methods": {"on_each_member's_sign": {"agree": 0, "disagree": 0, "too_close_to_tell": 3}, "on_each_pair's_order": {"agree": 0, "disagree": 0, "too_close_to_tell": 3}}, "PBEsol against r²SCAN+rVV10": {"on_each_member's_sign": {"agree": 0, "disagree": 0, "too_close_to_tell": 3}, "on_each_pair's_order": {"agree": 0, "disagree": 0, "too_close_to_tell": 3}, "mean_difference": 0.0, "mean_absolute_difference_as_percent_of_the_mean_size": null, "mean_absolute_difference_in_changes_between_members_as_percent_of_their_mean_size": null}, "HSE06 against r²SCAN+rVV10": {"on_each_member's_sign": {"agree": 0, "disagree": 0, "too_close_to_tell": 3}, "on_each_pair's_order": {"agree": 0, "disagree": 0, "too_close_to_tell": 3}, "mean_difference": 0.0, "mean_absolute_difference_as_percent_of_the_mean_size": null, "mean_absolute_difference_in_changes_between_members_as_percent_of_their_mean_size": null}, "r²SCAN against r²SCAN+rVV10": {"on_each_member's_sign": {"agree": 0, "disagree": 0, "too_close_to_tell": 2}, "on_each_pair's_order": {"agree": 0, "disagree": 0, "too_close_to_tell": 1}, "mean_difference": 0.0, "mean_absolute_difference_as_percent_of_the_mean_size": null, "mean_absolute_difference_in_changes_between_members_as_percent_of_their_mean_size": null}, "LDA against r²SCAN+rVV10": {"on_each_member's_sign": {"agree": 0, "disagree": 0, "too_close_to_tell": 2}, "on_each_pair's_order": {"agree": 0, "disagree": 0, "too_close_to_tell": 1}, "mean_difference": 0.0, "mean_absolute_difference_as_percent_of_the_mean_size": null, "mean_absolute_difference_in_changes_between_members_as_percent_of_their_mean_size": null}}}, {"quantity": "the polar phase's gap, in eV", "methods_and_checks": ["DFT, from structures that the learned potential PET-MAD proposed. Each semilocal functional has its own relaxations, and any other method is a single point on those of r²SCAN+rVV10. A film is a bulk cell, strained from its own composition's stress-free polar phase. The gap counts a defect's level. The nearest checks against measurements follow. The HSE06 gap, against a film of Hf0.5Zr0.5O2: 6% too high on 1 value (mark 10%). This met our marks."], "members": [{"member": "n = 0 (Hf16Zr16O64)", "r²SCAN+rVV10": 4.58, "r²SCAN": 4.58, "PBEsol": 4.03, "LDA": 4.06, "HSE06": 5.72}, {"member": "n = 1 (Hf15Zr15Al2O63)", "r²SCAN+rVV10": 4.05, "r²SCAN": 4.07, "PBEsol": 3.6, "LDA": 3.61, "HSE06": 5.17}, {"member": "n = 2 (Hf14Zr14Al4O62)", "note": "The polar phase isn't kept in r²SCAN and LDA. Its own record lists a doubt. Of two searches for the stress-free polar phase, before any neutral vacancy was added, the less distorted cell was kept, which lay 25% of the way to another phase or variant. The other, at 27%, was 28 meV per formula unit lower in r²SCAN+rVV10.", "r²SCAN+rVV10": 3.81, "PBEsol": 3.36, "HSE06": 4.92}], "agreement": {"margin": 0.03, "all methods": {"on_each_member's_sign": {"agree": 3, "disagree": 0}, "on_each_pair's_order": {"agree": 3, "disagree": 0}}, "PBEsol against r²SCAN+rVV10": {"on_each_member's_sign": {"agree": 3, "disagree": 0}, "on_each_pair's_order": {"agree": 3, "disagree": 0}, "mean_difference": -0.483, "mean_absolute_difference_as_percent_of_the_mean_size": 11.7, "mean_absolute_difference_in_changes_between_members_as_percent_of_their_mean_size": 13.0}, "HSE06 against r²SCAN+rVV10": {"on_each_member's_sign": {"agree": 3, "disagree": 0}, "on_each_pair's_order": {"agree": 3, "disagree": 0}, "mean_difference": 1.12, "mean_absolute_difference_as_percent_of_the_mean_size": 27.1, "mean_absolute_difference_in_changes_between_members_as_percent_of_their_mean_size": 3.9}, "r²SCAN against r²SCAN+rVV10": {"on_each_member's_sign": {"agree": 2, "disagree": 0}, "on_each_pair's_order": {"agree": 1, "disagree": 0}, "mean_difference": 0.01, "mean_absolute_difference_as_percent_of_the_mean_size": 0.2, "mean_absolute_difference_in_changes_between_members_as_percent_of_their_mean_size": 3.8}, "LDA against r²SCAN+rVV10": {"on_each_member's_sign": {"agree": 2, "disagree": 0}, "on_each_pair's_order": {"agree": 1, "disagree": 0}, "mean_difference": -0.48, "mean_absolute_difference_as_percent_of_the_mean_size": 11.1, "mean_absolute_difference_in_changes_between_members_as_percent_of_their_mean_size": 15.1}}}, {"quantity": "the barrier to uniform reversal by the tetragonal structure, in meV per formula unit", "methods_and_checks": ["DFT, from structures that the learned potential PET-MAD proposed. Each semilocal functional has its own relaxations, and any other method is a single point on those of r²SCAN+rVV10. A film is a bulk cell, strained from its own composition's stress-free polar phase. A barrier is its top over the starting state, so it leaves out the larger climb from any lower structure on the way. Barriers have no measured values. The nearest checks against measurements follow, for r²SCAN+rVV10. The steepest slope of a uniform reversal's energy against its polarisation, on the route where it's least, against the coercive fields along c of (111) HfO2 films with Ce, Y or Zr: 7.7 times as large on 5 values (mark 50%). This missed our marks. Films switch by nuclei and moving walls."], "members": [{"member": "n = 0 (Hf16Zr16O64)", "r²SCAN+rVV10": 64.5, "r²SCAN": 63.1, "PBEsol": 61.8, "LDA": 60.5, "HSE06": 61.9}, {"member": "n = 1 (Hf15Zr15Al2O63)", "r²SCAN+rVV10": 49.1, "r²SCAN": 44.5, "PBEsol": 45.3, "LDA": 50.1, "HSE06": 44.2}, {"member": "n = 2 (Hf14Zr14Al4O62)", "note": "No value, as the reversed state relaxed to a structure nearer to the tetragonal phase."}], "agreement": {"margin": 2.0, "all methods": {"on_each_member's_sign": {"agree": 2, "disagree": 0}, "on_each_pair's_order": {"agree": 1, "disagree": 0}}, "r²SCAN against r²SCAN+rVV10": {"on_each_member's_sign": {"agree": 2, "disagree": 0}, "on_each_pair's_order": {"agree": 1, "disagree": 0}, "mean_difference": -3.0, "mean_absolute_difference_as_percent_of_the_mean_size": 5.3, "mean_absolute_difference_in_changes_between_members_as_percent_of_their_mean_size": 20.8}, "PBEsol against r²SCAN+rVV10": {"on_each_member's_sign": {"agree": 2, "disagree": 0}, "on_each_pair's_order": {"agree": 1, "disagree": 0}, "mean_difference": -3.25, "mean_absolute_difference_as_percent_of_the_mean_size": 5.7, "mean_absolute_difference_in_changes_between_members_as_percent_of_their_mean_size": 7.1}, "LDA against r²SCAN+rVV10": {"on_each_member's_sign": {"agree": 2, "disagree": 0}, "on_each_pair's_order": {"agree": 1, "disagree": 0}, "mean_difference": -1.5, "mean_absolute_difference_as_percent_of_the_mean_size": 4.4, "mean_absolute_difference_in_changes_between_members_as_percent_of_their_mean_size": 32.5}, "HSE06 against r²SCAN+rVV10": {"on_each_member's_sign": {"agree": 2, "disagree": 0}, "on_each_pair's_order": {"agree": 1, "disagree": 0}, "mean_difference": -3.75, "mean_absolute_difference_as_percent_of_the_mean_size": 6.6, "mean_absolute_difference_in_changes_between_members_as_percent_of_their_mean_size": 14.9}}}, {"quantity": "the barrier to uniform reversal across the cation planes, in meV per formula unit", "methods_and_checks": ["DFT, from structures that the learned potential PET-MAD proposed. Each semilocal functional has its own relaxations, and any other method is a single point on those of r²SCAN+rVV10. A film is a bulk cell, strained from its own composition's stress-free polar phase. A barrier is its top over the starting state, so it leaves out the larger climb from any lower structure on the way. Barriers have no measured values. The nearest checks against measurements follow, for r²SCAN+rVV10. The steepest slope of a uniform reversal's energy against its polarisation, on the route where it's least, against the coercive fields along c of (111) HfO2 films with Ce, Y or Zr: 7.7 times as large on 5 values (mark 50%). This missed our marks. Films switch by nuclei and moving walls."], "members": [{"member": "n = 0 (Hf16Zr16O64)", "r²SCAN+rVV10": 150.5, "r²SCAN": 164.5, "PBEsol": 154.6, "LDA": 150.6, "HSE06": 183.8}, {"member": "n = 1 (Hf15Zr15Al2O63)", "r²SCAN+rVV10": 146.1, "r²SCAN": 160.8, "PBEsol": 144.9, "LDA": 139.8, "HSE06": 175.5}, {"member": "n = 2 (Hf14Zr14Al4O62)", "note": "No value, as the reversed state relaxed to a structure nearer to the tetragonal phase."}], "agreement": {"margin": 2.0, "all methods": {"on_each_member's_sign": {"agree": 2, "disagree": 0}, "on_each_pair's_order": {"agree": 1, "disagree": 0}}, "r²SCAN against r²SCAN+rVV10": {"on_each_member's_sign": {"agree": 2, "disagree": 0}, "on_each_pair's_order": {"agree": 1, "disagree": 0}, "mean_difference": 14.4, "mean_absolute_difference_as_percent_of_the_mean_size": 9.7, "mean_absolute_difference_in_changes_between_members_as_percent_of_their_mean_size": 15.9}, "PBEsol against r²SCAN+rVV10": {"on_each_member's_sign": {"agree": 2, "disagree": 0}, "on_each_pair's_order": {"agree": 1, "disagree": 0}, "mean_difference": 1.45, "mean_absolute_difference_as_percent_of_the_mean_size": 1.8, "mean_absolute_difference_in_changes_between_members_as_percent_of_their_mean_size": 120.5}, "LDA against r²SCAN+rVV10": {"on_each_member's_sign": {"agree": 2, "disagree": 0}, "on_each_pair's_order": {"agree": 1, "disagree": 0}, "mean_difference": -3.1, "mean_absolute_difference_as_percent_of_the_mean_size": 2.2, "mean_absolute_difference_in_changes_between_members_as_percent_of_their_mean_size": 145.5}, "HSE06 against r²SCAN+rVV10": {"on_each_member's_sign": {"agree": 2, "disagree": 0}, "on_each_pair's_order": {"agree": 1, "disagree": 0}, "mean_difference": 31.4, "mean_absolute_difference_as_percent_of_the_mean_size": 21.1, "mean_absolute_difference_in_changes_between_members_as_percent_of_their_mean_size": 88.6}}}, {"quantity": "the barrier on the lowest free path found, in meV per formula unit", "methods_and_checks": ["DFT, from structures that the learned potential PET-MAD proposed. Each semilocal functional has its own relaxations, and any other method is a single point on those of r²SCAN+rVV10. A film is a bulk cell, strained from its own composition's stress-free polar phase. A barrier is its top over the starting state, so it leaves out the larger climb from any lower structure on the way. On a free path the rows of atoms needn't reverse in step, so its barrier depends on the cell's size. The main method is r²SCAN+rVV10. The other methods have only the saddle that is highest in the main one. Barriers have no measured values. The nearest checks against measurements follow, for r²SCAN+rVV10. The steepest slope of a uniform reversal's energy against its polarisation, on the route where it's least, against the coercive fields along c of (111) HfO2 films with Ce, Y or Zr: 7.7 times as large on 5 values (mark 50%). This missed our marks. Films switch by nuclei and moving walls."], "members": [{"member": "n = 0 (Hf16Zr16O64)", "r²SCAN+rVV10": 35.5, "r²SCAN": 36.3, "PBEsol": 32.4, "LDA": 34.7, "HSE06": 38.9}, {"member": "n = 1 (Hf15Zr15Al2O63)", "note": "Its own record lists a doubt. The structure found as the free path's top lies no higher than an end of its path in LDA (21.2 meV per formula unit), so it's no top there, and isn't given as a barrier. The free path's top lies at 0.88 eV a cell in PET-MAD and 0.76 in r²SCAN+rVV10, where an atom has moved 0.62 Å from the path. So the search is a poor guide here, and it wasn't tested that this saddle still joins the two states.", "r²SCAN+rVV10": 23.7, "r²SCAN": 20.7, "PBEsol": 22.2, "HSE06": 19.0}, {"member": "n = 2 (Hf14Zr14Al4O62)", "note": "No value, for a reason that its own record gives."}], "agreement": {"margin": 2.0, "all methods": {"on_each_member's_sign": {"agree": 2, "disagree": 0}, "on_each_pair's_order": {"agree": 1, "disagree": 0}}, "r²SCAN against r²SCAN+rVV10": {"on_each_member's_sign": {"agree": 2, "disagree": 0}, "on_each_pair's_order": {"agree": 1, "disagree": 0}, "mean_difference": -1.1, "mean_absolute_difference_as_percent_of_the_mean_size": 6.4, "mean_absolute_difference_in_changes_between_members_as_percent_of_their_mean_size": 32.2}, "PBEsol against r²SCAN+rVV10": {"on_each_member's_sign": {"agree": 2, "disagree": 0}, "on_each_pair's_order": {"agree": 1, "disagree": 0}, "mean_difference": -2.3, "mean_absolute_difference_as_percent_of_the_mean_size": 7.8, "mean_absolute_difference_in_changes_between_members_as_percent_of_their_mean_size": 13.6}, "HSE06 against r²SCAN+rVV10": {"on_each_member's_sign": {"agree": 2, "disagree": 0}, "on_each_pair's_order": {"agree": 1, "disagree": 0}, "mean_difference": -0.65, "mean_absolute_difference_as_percent_of_the_mean_size": 13.7, "mean_absolute_difference_in_changes_between_members_as_percent_of_their_mean_size": 68.6}}}, {"quantity": "the polarisation that reverses by the tetragonal structure, in μC/cm²", "methods_and_checks": ["DFT, from structures that the learned potential PET-MAD proposed. Each semilocal functional has its own relaxations, and any other method is a single point on those of r²SCAN+rVV10. A film is a bulk cell, strained from its own composition's stress-free polar phase. The nearest checks against measurements follow, for r²SCAN+rVV10. The polarisation by the tetragonal route, against spontaneous ones inferred from Y-doped HfO2 films: 12% off on 3 values (mark 20%). This met our marks. That polarisation, against √3 times the remanent one of (111) HfO2 films with Ce, Y or Zr: 2.1 times as large on 5 values (mark 20%); the changes are 46% off; 2 of 2 go the right way. This missed our marks. A remanent value counts only the part of a film that is polar and switches."], "members": [{"member": "n = 0 (Hf16Zr16O64)", "r²SCAN+rVV10": 53.8, "r²SCAN": 52.0, "PBEsol": 54.5, "LDA": 56.6}, {"member": "n = 1 (Hf15Zr15Al2O63)", "r²SCAN+rVV10": 43.3, "r²SCAN": 41.0, "PBEsol": 44.8, "LDA": 47.3}, {"member": "n = 2 (Hf14Zr14Al4O62)", "note": "No value, as the reversed state relaxed to a structure nearer to the tetragonal phase."}], "agreement": {"margin": 0.3, "all methods": {"on_each_member's_sign": {"agree": 2, "disagree": 0}, "on_each_pair's_order": {"agree": 1, "disagree": 0}}, "r²SCAN against r²SCAN+rVV10": {"on_each_member's_sign": {"agree": 2, "disagree": 0}, "on_each_pair's_order": {"agree": 1, "disagree": 0}, "mean_difference": -2.05, "mean_absolute_difference_as_percent_of_the_mean_size": 4.2, "mean_absolute_difference_in_changes_between_members_as_percent_of_their_mean_size": 4.8}, "PBEsol against r²SCAN+rVV10": {"on_each_member's_sign": {"agree": 2, "disagree": 0}, "on_each_pair's_order": {"agree": 1, "disagree": 0}, "mean_difference": 1.1, "mean_absolute_difference_as_percent_of_the_mean_size": 2.3, "mean_absolute_difference_in_changes_between_members_as_percent_of_their_mean_size": 7.6}, "LDA against r²SCAN+rVV10": {"on_each_member's_sign": {"agree": 2, "disagree": 0}, "on_each_pair's_order": {"agree": 1, "disagree": 0}, "mean_difference": 3.4, "mean_absolute_difference_as_percent_of_the_mean_size": 7.0, "mean_absolute_difference_in_changes_between_members_as_percent_of_their_mean_size": 11.4}}}, {"quantity": "the polarisation that reverses across the cation planes, in μC/cm²", "methods_and_checks": ["DFT, from structures that the learned potential PET-MAD proposed. Each semilocal functional has its own relaxations, and any other method is a single point on those of r²SCAN+rVV10. A film is a bulk cell, strained from its own composition's stress-free polar phase. The nearest checks against measurements follow, for r²SCAN+rVV10. The polarisation by the tetragonal route, against spontaneous ones inferred from Y-doped HfO2 films: 12% off on 3 values (mark 20%). This met our marks. That polarisation, against √3 times the remanent one of (111) HfO2 films with Ce, Y or Zr: 2.1 times as large on 5 values (mark 20%); the changes are 46% off; 2 of 2 go the right way. This missed our marks. A remanent value counts only the part of a film that is polar and switches."], "members": [{"member": "n = 0 (Hf16Zr16O64)", "r²SCAN+rVV10": 67.3, "r²SCAN": 68.5, "PBEsol": 66.9, "LDA": 66.8}, {"member": "n = 1 (Hf15Zr15Al2O63)", "r²SCAN+rVV10": 72.6, "r²SCAN": 74.1, "PBEsol": 71.4, "LDA": 71.0}, {"member": "n = 2 (Hf14Zr14Al4O62)", "note": "No value, as the reversed state relaxed to a structure nearer to the tetragonal phase."}], "agreement": {"margin": 0.3, "all methods": {"on_each_member's_sign": {"agree": 2, "disagree": 0}, "on_each_pair's_order": {"agree": 1, "disagree": 0}}, "r²SCAN against r²SCAN+rVV10": {"on_each_member's_sign": {"agree": 2, "disagree": 0}, "on_each_pair's_order": {"agree": 1, "disagree": 0}, "mean_difference": 1.35, "mean_absolute_difference_as_percent_of_the_mean_size": 1.9, "mean_absolute_difference_in_changes_between_members_as_percent_of_their_mean_size": 5.7}, "PBEsol against r²SCAN+rVV10": {"on_each_member's_sign": {"agree": 2, "disagree": 0}, "on_each_pair's_order": {"agree": 1, "disagree": 0}, "mean_difference": -0.8, "mean_absolute_difference_as_percent_of_the_mean_size": 1.1, "mean_absolute_difference_in_changes_between_members_as_percent_of_their_mean_size": 15.1}, "LDA against r²SCAN+rVV10": {"on_each_member's_sign": {"agree": 2, "disagree": 0}, "on_each_pair's_order": {"agree": 1, "disagree": 0}, "mean_difference": -1.05, "mean_absolute_difference_as_percent_of_the_mean_size": 1.5, "mean_absolute_difference_in_changes_between_members_as_percent_of_their_mean_size": 20.8}}}]}